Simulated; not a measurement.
{"series": "Guests put into the same voids of amorphous Ti₄₂Si₈N₅₀, in which only the guest changes", "guest": "In", "host": "amorphous Ti₄₂Si₈N₅₀", "what": "One extra In atom, put in turn into each cell's roomiest void and the roomiest that lies 4.5 Å or more from that, and the lowest way that was found out of the place in which it comes to rest. That can be the site of a host atom, which it has pushed away. These are single hops, often uphill or with neighbours moving too, and not a path across the film.", "method": "Plane-wave PAW DFT in our DFT code, in neutral cells at the host's own lattice, with a Gaussian smearing of 0.1 eV and no vibrational terms. r²SCAN relaxed the atoms to about 0.025 eV/Å, and ran climbing-image elastic bands to 0.06, at the one k-point (¼, ¼, ¼) and without the program's default test that a top has only one unstable direction. Its energies are single points with a search for lower electronic states, on a shifted 2×2×2 mesh, with a smooth cutoff centred on 510 eV, and are extrapolated to no smearing. PBEsol and RPBE have the same structures, scaled to the host's volume in that functional, with no relaxation or search of their own, so a very low barrier can come out negative. They start from r²SCAN's state, or for a foreign guest from V to Ni afresh, with a moment on it.", "search": "The learned potential PET-MAD-S 1.6 let the guest fall, up to six times, to any lower state that it found within 2 Å or behind a barrier under 0.3 eV. It then pulled it in up to 16 directions until it rested in a well 2 Å or more away, and relaxed up to six of those paths. r²SCAN ran up to four of the lowest. From r²SCAN's start, another learned potential then made bands to up to 32 points around the guest, and r²SCAN ran up to three of the lowest. Where r²SCAN met a lower start, both searches proposed again from there, for up to six rounds in all. r²SCAN's lowest band from the last start that moves the guest 1.8 Å or more is given, with any that ends in a well preferred.", "definitions": "The solution energy is the cell's with the guest, less the host's and that of an atom of the guest's element. Where the host relaxed to a lower state once the guest was taken out, that state is the reference (host_settled_by_eV). The barrier is the path's top over its start, and the top over the element is the sum of those two. Any settling of the glass along the path counts in its top and end. Where the guest's resting place includes the chief moves of a still lower state, which the same cell reached once a guest was taken out in another run, that one is the reference (host_settled_in_another_run_by_eV). An element's reference is its crystal, relaxed in each functional: body-centred tetragonal In. A rate is (kT/h) exp(−barrier/kT), with that prefactor assumed, for a guest that is already at the start. It ignores the hop back, and so is no rate of diffusion. Neighbours lie within 0.45 Å of the sum of the two covalent radii. Charges and volumes are Bader's, and are null where the program warned of unstable basins at or beside the guest, and for Be, whose charges proved erratic. Moments are Hirshfeld's, and in a host that is otherwise no magnet a small one on the cell alone may be an artefact. atoms_near lists those within 3.6 Å of the guest, by their x, y and z from it in Å. band is at the one k-point, and gives each image's distance of the guest from its start in Å, and its energy in eV. Of the other bands, an unfinished one was usually stopped as too high, so its top is no saddle, and one to no well ends under 0.05 eV below its top. band's_warnings are the program's own codes. estimated_change_at_a_relaxed_volume_eV comes from the pressures and the bulk modulus, and isn't included in any value.", "lab_check": "This missed its check. It rests on three loose measurements of Cu's activation energy, with a mark of 25% on average. The last probably includes the energy of solution, and our mean top over the element is 58% under it. We found no value that we could use for amorphous Ta–N, Ta–Si–N, Ti–Si–N, W–N or a carbide. In 32 scored cases in metallic glasses the same barrier was on average 53% off, and too low in all. So these single hops' barriers and rates shouldn't be taken for those of long-range diffusion. No solution energy was checked.", "known_errors": "Sites differ, so in nitrides and carbides a case's mean solution energy has a standard error of about 0.24 eV (34% of its typical size), and its mean barrier one of 0.23 eV (18%). In other hosts those are 0.16 eV (26%) and 0.18 eV (16%). A missed path leaves a barrier too high, and a missed site leaves a solution energy too high and usually its barrier too low. A settling of the glass that no run exposed counts as binding, and leaves a solution energy too low. The later rounds of the search lowered the first round's top by over 0.1 eV in 161 of 791 voids. In 5% of hops the motion across the top is chiefly the host's, so the barrier of the guest's own step may differ. In 15 cases, a search twice as hard from another seed moved 90 solution energies by a mean of 0.24 eV (31% of their mean size): 22 down and 14 up by over 0.1 eV, and at worst by 2.0. It moved 88 barriers by a mean of 0.29 eV (22% of their mean size): 22 down and 24 up by over 0.1 eV, and at worst by 2.5. It moved those 15 cases' mean barriers by a mean of 0.16 eV (12% of their mean size). Going from the one k-point to the mesh moved 1309 barriers of voids and vacancies by a mean of 0.05 eV (5% of their mean size), and a 3×3×3 mesh then moved 16 voids' barriers by a mean of 0.02 eV (1% of their mean size). VASP's r²SCAN, on the same structures, differed from 23 barriers by a mean of 0.005 eV (0.5% of their mean size). The test of a top's order left 13 voids' barriers unchanged, 12 of them in metallic glasses. Three more, in trial cells of nitrides, gave no comparison, as the repeat found a lower start. No larger cell was tried.", "the_host": {"cells": "3 periodic cells with no surface, chosen from four or five for a low energy and no strong Bragg peak, though so small a cell can be partly ordered or demixed. Learned potentials quenched them from the melt (NEP89, under 1 GPa, at about 100 and 400 K/ps; PET-MAD-S 1.6 at about 200 K/ps), with springs to keep hot anions from pairing. The learned PET-MAD-S 1.6 annealed each briefly and kept whichever of 560 or more local disturbances, swaps of unlike atoms among them, lowered it, and r²SCAN relaxed it to about zero stress. Such a glass can still settle further, and a deposited film can be more porous, less pure or crystalline.", "atoms_in_a_cell": {"N": 60, "Si": 10, "Ti": 50}, "in_r²SCAN_without_spin": {"density_g_cm3": 4.37, "one_cell's_rough_bulk_modulus_GPa": 180, "states_at_the_Fermi_level_per_eV_and_atom": 0.34, "mean_Bader_charges_e": {"N": -1.82, "Si": 1.97, "Ti": 1.79}}}, "over_the_voids": {"barrier_eV": {"count": 6, "mean": {"r²SCAN": 2.36, "PBEsol": 2.24, "RPBE": 2.15}, "r²SCAN's_range": [0.79, 3.84], "r²SCAN's_standard_error": 0.41, "methods'_agreement_beyond_0.05_eV": {"on_each_member's_sign": {"agree": 6, "disagree": 0}, "on_each_pair's_order": {"agree": 14, "disagree": 1}}}}, "voids": [{"cell": 1, "solution_energy_eV": {"r²SCAN": 0.9, "PBEsol": 0.83, "RPBE": 1.29}, "barrier_eV": {"r²SCAN": 3.84, "PBEsol": 3.67, "RPBE": 3.39}, "top_over_the_element_eV": {"r²SCAN": 4.74, "PBEsol": 4.5, "RPBE": 4.68}, "end_over_start_eV": {"r²SCAN": 2.8, "PBEsol": 2.54, "RPBE": 2.46}, "log10_of_the_hop's_rate_per_s": {"100 °C": {"r²SCAN": -38.9, "PBEsol": -36.7, "RPBE": -32.9, "spread": 6.0}, "400 °C": {"r²SCAN": -15.6, "PBEsol": -14.3, "RPBE": -12.3, "spread": 3.3}}, "in_r²SCAN": {"start's_distance_from_the_void_Å": 1.5, "at_the_start": {"neighbours": {"N": {"count": 2, "shortest_Å": 2.23, "mean_Å": 2.31}, "Ti": {"count": 7, "shortest_Å": 2.81, "mean_Å": 3.25}}, "charge_e": 0.49, "volume_Å³": 23.1, "moment_μB": 0.0, "cell's_moment_μB": 0.2, "atoms_near": "N -0.09 1.86 -1.24; N 0.59 1.06 2.05; Ti -0.08 -2.64 -0.95; Ti -1.78 1.45 -2.15; N -2.97 0.71 -0.78; Si 2.07 0.27 2.41; Ti -2.64 -1.15 -1.43; N 1.29 -1.81 -2.34; Ti 0.71 -2.71 1.68; N 2.70 0.87 -1.71; Ti 1.65 2.75 -1.14; N -1.08 -3.15 0.83; Ti -0.72 0.30 3.35; N -2.50 0.07 2.35; Ti -2.07 -1.85 2.07"}, "host_atoms_displaced_over_1_Å_at_the_start": {"N": 1, "Ti": 1}, "rise_in_the_cell's_pressure_on_insertion_GPa": 1.35, "estimated_change_at_a_relaxed_volume_eV": {"solution_energy": -0.04, "barrier": -0.24}, "at_the_top": {"neighbours": {"N": {"count": 2, "shortest_Å": 2.13, "mean_Å": 2.16}, "Si": {"count": 1, "shortest_Å": 2.74, "mean_Å": 2.74}, "Ti": {"count": 4, "shortest_Å": 2.63, "mean_Å": 2.87}}, "charge_e": 0.51, "volume_Å³": 22.3, "moment_μB": 0.0, "cell's_moment_μB": 0.4, "atoms_near": "N -0.90 1.85 0.58; N 2.11 -0.28 0.50; Ti -2.58 0.35 0.37; Ti -0.48 -2.08 -1.71; Si 2.04 -1.77 -0.43; Ti 0.88 2.27 1.52; N -1.95 -2.09 -0.32; N 0.73 -2.90 -0.03; N 1.72 -1.61 -2.08; Ti 2.81 1.23 -1.10; N 1.49 2.89 -0.33; N -0.50 -0.66 -3.26; N 1.68 1.12 -2.81; Si 1.27 -0.51 -3.25; Ti -0.36 3.41 -0.89; Si 2.95 0.01 2.02"}, "moving_most_across_the_top": "the guest", "at_the_end": {"neighbours": {"N": {"count": 2, "shortest_Å": 2.12, "mean_Å": 2.28}, "Ti": {"count": 7, "shortest_Å": 2.7, "mean_Å": 2.97}}, "charge_e": 0.58, "volume_Å³": 17.7, "moment_μB": 0.0, "cell's_moment_μB": 0.3}, "jump_Å": 3.86, "neighbours_left_behind": 6, "other_atoms_that_moved_over_1_Å": ["N 1.4"], "band": [[0.0, 0.0], [0.1, 0.47], [0.2, 0.92], [0.4, 0.97], [0.6, 0.8], [0.7, 1.67], [1.7, 2.92], [2.7, 3.82], [3.4, 3.52], [3.7, 3.01], [3.9, 2.84]], "other_bands'_tops_eV": ["3.92"], "moved_with_spin": false, "rise_in_the_cell's_pressure_from_start_to_top_GPa": 2.19}}, {"cell": 1, "solution_energy_eV": {"r²SCAN": 1.55, "PBEsol": 1.16, "RPBE": 1.83}, "barrier_eV": {"r²SCAN": 2.57, "PBEsol": 2.65, "RPBE": 2.39}, "top_over_the_element_eV": {"r²SCAN": 4.11, "PBEsol": 3.8, "RPBE": 4.22}, "end_over_start_eV": {"r²SCAN": 1.85, "PBEsol": 1.91, "RPBE": 1.76}, "log10_of_the_hop's_rate_per_s": {"100 °C": {"r²SCAN": -21.8, "PBEsol": -22.9, "RPBE": -19.4, "spread": 3.5}, "400 °C": {"r²SCAN": -6.1, "PBEsol": -6.7, "RPBE": -4.8, "spread": 1.9}}, "in_r²SCAN": {"start's_distance_from_the_void_Å": 0.2, "at_the_start": {"neighbours": {"N": {"count": 4, "shortest_Å": 2.29, "mean_Å": 2.38}, "Ti": {"count": 8, "shortest_Å": 2.7, "mean_Å": 3.15}}, "charge_e": 0.94, "volume_Å³": 16.5, "moment_μB": 0.0, "atoms_near": "N 0.13 -2.18 -0.66; N 1.10 1.13 -1.68; N -1.88 0.19 -1.57; N 1.06 1.13 1.91; N -0.46 2.60 0.22; Ti -1.23 1.49 1.88; Ti -1.44 -1.68 -1.91; Si 2.60 0.38 -1.43; N 0.84 -2.01 2.08; Ti -0.99 -2.86 0.86; Ti -2.13 2.20 -0.87; Ti -0.43 0.89 -3.03; N 2.66 -1.36 -1.25; Ti 1.95 -2.64 0.41; N -2.55 -2.18 -0.18; Ti 1.10 -0.51 3.13; Ti -3.36 -0.33 0.01; N -2.97 1.40 0.90; Si 2.81 1.10 1.63; N 3.45 0.73 0.08; Ti 1.15 3.09 1.35; Ti 0.54 3.28 -1.33"}, "host_atoms_displaced_over_1_Å_at_the_start": {}, "rise_in_the_cell's_pressure_on_insertion_GPa": 0.95, "estimated_change_at_a_relaxed_volume_eV": {"solution_energy": -0.02, "barrier": -0.05}, "at_the_top": {"neighbours": {"N": {"count": 3, "shortest_Å": 2.07, "mean_Å": 2.18}, "Si": {"count": 1, "shortest_Å": 2.71, "mean_Å": 2.71}, "Ti": {"count": 4, "shortest_Å": 2.72, "mean_Å": 3.03}}, "charge_e": 1.48, "volume_Å³": 15.3, "moment_μB": 0.0, "cell's_moment_μB": 0.3, "atoms_near": "N 1.47 1.35 -0.54; N -2.13 -0.15 -0.10; N -0.02 -2.26 0.62; Si 2.69 0.27 -0.13; Ti -1.74 -2.07 -0.37; N 2.36 -1.43 -0.18; N -0.56 2.28 1.47; N 0.13 -1.42 -2.45; Ti -2.24 1.94 0.46; Ti 0.44 3.14 -0.11; N 0.92 0.76 3.00; Ti 1.16 -2.87 -0.93; N -1.25 2.75 -1.25; Ti 1.90 -2.51 1.58"}, "moving_most_across_the_top": "the guest", "at_the_end": {"neighbours": {"N": {"count": 5, "shortest_Å": 2.1, "mean_Å": 2.29}, "Ti": {"count": 9, "shortest_Å": 2.95, "mean_Å": 3.21}}, "charge_e": 1.63, "volume_Å³": 13.5, "moment_μB": 0.0}, "jump_Å": 2.83, "neighbours_left_behind": 7, "other_atoms_that_moved_over_1_Å": ["Ti 2.9"], "band": [[0.0, 0.0], [0.1, 0.29], [0.2, 1.77], [0.3, 1.97], [0.3, 1.86], [0.5, 2.11], [0.6, 2.39], [0.6, 2.21], [1.4, 2.54], [2.2, 2.13], [2.8, 1.79]], "other_bands'_tops_eV": ["2.99", "3.24 (unfinished)", "4.03 (unfinished)", "4.10 (unfinished)", "5.04 (unfinished)"], "moved_with_spin": false, "rise_in_the_cell's_pressure_from_start_to_top_GPa": 0.84}}, {"cell": 2, "solution_energy_eV": {"r²SCAN": -0.15, "PBEsol": -0.43, "RPBE": 0.16}, "barrier_eV": {"r²SCAN": 2.34, "PBEsol": 2.28, "RPBE": 2.06}, "top_over_the_element_eV": {"r²SCAN": 2.2, "PBEsol": 1.85, "RPBE": 2.22}, "end_over_start_eV": {"r²SCAN": 1.93, "PBEsol": 1.57, "RPBE": 1.84}, "log10_of_the_hop's_rate_per_s": {"100 °C": {"r²SCAN": -18.7, "PBEsol": -17.9, "RPBE": -14.9, "spread": 3.8}, "400 °C": {"r²SCAN": -4.4, "PBEsol": -3.9, "RPBE": -2.3, "spread": 2.1}}, "host_settled_by_eV": {"r²SCAN": 0.22}, "in_r²SCAN": {"start's_distance_from_the_void_Å": 1.2, "at_the_start": {"neighbours": {"N": {"count": 1, "shortest_Å": 2.21, "mean_Å": 2.21}, "Si": {"count": 2, "shortest_Å": 2.6, "mean_Å": 2.63}, "Ti": {"count": 4, "shortest_Å": 2.83, "mean_Å": 3.06}}, "charge_e": 0.51, "volume_Å³": 19.5, "moment_μB": 0.0, "atoms_near": "N 0.90 -2.01 -0.14; Si 1.15 1.22 -1.98; Si -2.38 0.02 1.19; N -1.40 -1.14 -2.09; Ti -1.26 -2.49 -0.47; N 2.46 0.13 1.56; Ti -0.01 3.00 0.45; N 1.65 2.41 -0.87; Ti 1.18 1.03 2.75; Ti 2.86 -1.42 0.38; N 0.10 -0.68 3.18; N -0.33 1.79 -2.71; Si -3.21 1.01 -0.73; Si -1.64 1.89 2.43"}, "host_atoms_displaced_over_1_Å_at_the_start": {"N": 1, "Ti": 1}, "rise_in_the_cell's_pressure_on_insertion_GPa": 0.99, "estimated_change_at_a_relaxed_volume_eV": {"solution_energy": -0.03, "barrier": -0.08}, "at_the_top": {"neighbours": {"N": {"count": 3, "shortest_Å": 2.16, "mean_Å": 2.32}, "Si": {"count": 1, "shortest_Å": 2.42, "mean_Å": 2.42}, "Ti": {"count": 4, "shortest_Å": 2.61, "mean_Å": 3.11}}, "charge_e": 0.85, "volume_Å³": 19.2, "moment_μB": 0.0, "atoms_near": "N -0.06 2.14 0.26; N -0.49 -2.21 0.48; Si -1.43 -0.25 -1.93; N 1.04 -0.11 2.24; Ti 1.58 -1.79 1.06; Ti 1.40 2.13 1.40; N -1.90 1.44 -2.07; Ti -1.70 2.86 0.88; Ti 0.51 -1.15 -3.22; Si 2.53 -2.00 -1.27; N -2.80 -1.26 -1.61; N 0.85 0.82 -3.32; Ti -0.27 0.86 3.46"}, "moving_most_across_the_top": "the guest", "at_the_end": {"neighbours": {"N": {"count": 2, "shortest_Å": 2.25, "mean_Å": 2.38}, "Si": {"count": 2, "shortest_Å": 2.58, "mean_Å": 2.67}, "Ti": {"count": 5, "shortest_Å": 2.71, "mean_Å": 2.83}}, "charge_e": 0.31, "volume_Å³": 19.1, "moment_μB": 0.0}, "jump_Å": 3.25, "neighbours_left_behind": 5, "other_atoms_that_moved_over_1_Å": ["N 1.7", "Si 1.4"], "band": [[0.0, 0.0], [0.1, 0.02], [0.1, 0.27], [0.1, 0.45], [0.4, 0.4], [0.5, 0.42], [0.5, 1.26], [1.6, 2.36], [3.0, 1.72], [3.1, 1.84], [3.2, 1.88]], "band's_warnings": ["neb_end_point"], "other_bands'_tops_eV": ["2.53"], "moved_with_spin": false, "rise_in_the_cell's_pressure_from_start_to_top_GPa": 1.12}}, {"cell": 2, "barrier_eV": {"r²SCAN": 0.79, "PBEsol": 0.71, "RPBE": 0.64}, "end_over_start_eV": {"r²SCAN": -0.22, "PBEsol": -0.35, "RPBE": -0.23}, "log10_of_the_hop's_rate_per_s": {"100 °C": {"r²SCAN": 2.2, "PBEsol": 3.3, "RPBE": 4.2, "spread": 2.0}, "400 °C": {"r²SCAN": 7.2, "PBEsol": 7.8, "RPBE": 8.3, "spread": 1.1}}, "in_r²SCAN": {"start's_distance_from_the_void_Å": 1.8, "at_the_start": {"neighbours": {"N": {"count": 4, "shortest_Å": 2.14, "mean_Å": 2.27}, "Si": {"count": 1, "shortest_Å": 2.66, "mean_Å": 2.66}, "Ti": {"count": 6, "shortest_Å": 2.63, "mean_Å": 3.02}}, "charge_e": 0.83, "volume_Å³": 17.4, "moment_μB": 0.0, "atoms_near": "N 1.42 1.54 -0.46; N -0.99 1.79 0.88; N 1.47 -1.17 -1.28; N 0.68 -1.58 1.70; Ti -1.26 -2.08 1.00; Si 2.08 0.37 -1.62; Ti -2.54 0.95 0.03; Ti -0.05 -2.17 -2.11; Ti 0.56 2.97 1.02; Ti 1.50 -2.82 0.20; N -3.05 -0.95 0.51; Ti -0.16 -0.48 3.31; N -2.72 0.36 -2.02; N -0.33 -3.45 -0.50; Ti 2.58 -1.11 2.21"}, "host_atoms_displaced_over_1_Å_at_the_start": {"N": 3, "Ti": 2}, "estimated_change_at_a_relaxed_volume_eV": {"barrier": 0.0}, "at_the_top": {"neighbours": {"N": {"count": 3, "shortest_Å": 2.23, "mean_Å": 2.39}, "Si": {"count": 1, "shortest_Å": 2.61, "mean_Å": 2.61}, "Ti": {"count": 8, "shortest_Å": 2.58, "mean_Å": 3.13}}, "charge_e": 0.64, "volume_Å³": 17.9, "moment_μB": 0.0, "atoms_near": "N 1.81 1.20 0.49; N 1.87 -1.49 -0.37; N -0.30 0.89 2.33; Ti -1.99 0.65 1.51; Si 2.54 0.04 -0.62; N -0.47 2.47 -1.14; Ti 0.41 -2.53 -1.27; N -2.44 0.05 -1.66; Ti -0.74 -2.40 1.71; N 2.13 0.99 -2.09; Ti -2.74 -1.58 -0.40; N 0.47 -1.06 -2.99; N -2.54 -1.23 1.56; Ti 1.45 2.83 -0.81; Ti -1.43 -1.05 -2.78; N -2.47 2.21 0.48; Ti 1.07 2.43 2.05; N 1.04 -1.98 2.55; Ti -2.45 1.94 -1.41; Si 1.02 0.57 -3.36"}, "moving_most_across_the_top": "the guest", "at_the_end": {"neighbours": {"N": {"count": 3, "shortest_Å": 2.24, "mean_Å": 2.32}, "Si": {"count": 1, "shortest_Å": 2.96, "mean_Å": 2.96}, "Ti": {"count": 5, "shortest_Å": 2.74, "mean_Å": 2.92}}, "charge_e": 0.61, "volume_Å³": 18.6, "moment_μB": 0.0}, "jump_Å": 2.21, "neighbours_left_behind": 9, "other_atoms_that_moved_over_1_Å": ["N 1.9", "Ti 1.7"], "band": [[0.0, 0.0], [0.3, 0.25], [0.6, 0.7], [1.1, 0.85], [1.6, 0.75], [1.8, 0.61], [2.0, 0.72], [2.1, 0.45], [2.2, 0.31], [2.2, -0.04], [2.2, -0.25]], "other_bands'_tops_eV": ["1.02", "3.16 (unfinished)", "4.65 (unfinished)"], "moved_with_spin": false, "rise_in_the_cell's_pressure_from_start_to_top_GPa": 0.03}}, {"cell": 3, "solution_energy_eV": {"r²SCAN": 0.78, "PBEsol": 0.43, "RPBE": 1.21}, "barrier_eV": {"r²SCAN": 2.79, "PBEsol": 2.48, "RPBE": 2.56}, "top_over_the_element_eV": {"r²SCAN": 3.57, "PBEsol": 2.91, "RPBE": 3.77}, "end_over_start_eV": {"r²SCAN": 1.31, "PBEsol": 1.49, "RPBE": 1.06}, "log10_of_the_hop's_rate_per_s": {"100 °C": {"r²SCAN": -24.8, "PBEsol": -20.7, "RPBE": -21.7, "spread": 4.1}, "400 °C": {"r²SCAN": -7.7, "PBEsol": -5.4, "RPBE": -6.0, "spread": 2.3}}, "host_settled_by_eV": {"r²SCAN": 0.03}, "in_r²SCAN": {"start's_distance_from_the_void_Å": 0.8, "at_the_start": {"neighbours": {"N": {"count": 1, "shortest_Å": 2.33, "mean_Å": 2.33}, "Ti": {"count": 5, "shortest_Å": 2.69, "mean_Å": 2.87}}, "charge_e": -0.35, "volume_Å³": 25.1, "moment_μB": 0.0, "atoms_near": "N -0.53 -0.90 2.09; Ti 1.76 1.80 0.95; Ti -0.31 -1.39 -2.29; N -0.37 2.00 1.89; Ti -0.71 -2.53 0.94; Ti 0.49 1.82 -2.22; Si -0.70 0.62 2.85; N -0.46 -3.00 -0.99; Ti -3.19 -0.51 -0.55; N 2.16 0.03 2.46; N -1.46 2.38 -1.86; N -3.18 1.34 -0.17; Ti 1.52 -3.05 -0.65; N 1.15 -2.93 1.49; Ti 3.37 -0.04 -1.05; N 1.35 3.20 -0.69; N -2.44 -1.07 -2.35; Ti 2.79 -1.62 1.54; N 2.44 1.32 -2.28; N 1.55 -2.05 -2.52"}, "host_atoms_displaced_over_1_Å_at_the_start": {"N": 1}, "rise_in_the_cell's_pressure_on_insertion_GPa": 0.99, "estimated_change_at_a_relaxed_volume_eV": {"solution_energy": -0.04, "barrier": -0.01}, "at_the_top": {"neighbours": {"N": {"count": 3, "shortest_Å": 2.49, "mean_Å": 2.52}, "Ti": {"count": 8, "shortest_Å": 2.73, "mean_Å": 3.01}}, "charge_e": 0.36, "volume_Å³": 22.4, "moment_μB": 0.0, "cell's_moment_μB": 0.4, "atoms_near": "N 1.21 -2.14 0.39; N -0.65 -1.80 -1.62; N 1.42 1.79 1.13; N 0.53 1.92 -1.77; Ti -0.58 2.02 1.75; N 1.64 -0.45 -2.31; Ti -0.13 0.24 -2.88; Ti 0.72 -1.60 2.39; Ti -0.68 -2.91 0.26; Ti -1.59 2.18 -1.39; Ti -2.45 -1.04 -1.48; Ti 1.24 -2.22 -1.70; N -0.05 0.19 3.19; Ti 1.12 3.13 -0.46; Ti 1.81 0.87 2.93; N -0.86 3.47 0.18; N 3.58 0.07 -0.41"}, "moving_most_across_the_top": "the guest", "at_the_end": {"neighbours": {"N": {"count": 4, "shortest_Å": 2.39, "mean_Å": 2.47}, "Ti": {"count": 8, "shortest_Å": 2.76, "mean_Å": 3.03}}, "charge_e": 0.52, "volume_Å³": 21.2, "moment_μB": 0.0, "cell's_moment_μB": 0.9}, "jump_Å": 2.65, "neighbours_left_behind": 3, "other_atoms_that_moved_over_1_Å": ["Ti 5.2", "Si 1.4", "N 1.1"], "band": [[0.0, 0.0], [0.4, 0.49], [0.3, 1.67], [0.3, 2.41], [0.3, 2.19], [0.2, 2.03], [1.1, 2.41], [2.4, 2.85], [2.6, 2.45], [2.6, 1.67], [2.6, 1.27]], "moved_with_spin": false, "rise_in_the_cell's_pressure_from_start_to_top_GPa": 0.09}}, {"cell": 3, "solution_energy_eV": {"r²SCAN": 1.31, "PBEsol": 0.99, "RPBE": 1.51}, "barrier_eV": {"r²SCAN": 1.86, "PBEsol": 1.65, "RPBE": 1.84}, "top_over_the_element_eV": {"r²SCAN": 3.17, "PBEsol": 2.64, "RPBE": 3.35}, "end_over_start_eV": {"r²SCAN": 1.16, "PBEsol": 1.12, "RPBE": 1.32}, "log10_of_the_hop's_rate_per_s": {"100 °C": {"r²SCAN": -12.2, "PBEsol": -9.4, "RPBE": -12.0, "spread": 2.8}, "400 °C": {"r²SCAN": -0.8, "PBEsol": 0.8, "RPBE": -0.6, "spread": 1.6}}, "in_r²SCAN": {"start's_distance_from_the_void_Å": 0.7, "at_the_start": {"neighbours": {"N": {"count": 2, "shortest_Å": 2.25, "mean_Å": 2.33}, "Si": {"count": 2, "shortest_Å": 2.81, "mean_Å": 2.87}, "Ti": {"count": 6, "shortest_Å": 2.71, "mean_Å": 2.94}}, "charge_e": 0.28, "volume_Å³": 19.3, "moment_μB": 0.0, "atoms_near": "N 0.17 2.19 0.49; N 2.29 -0.31 0.71; Ti 1.87 -1.70 -0.98; Ti -2.63 -0.42 0.66; Ti 2.25 1.59 0.30; Si 1.21 0.40 -2.50; Ti -0.50 -2.61 1.26; Si -1.50 2.30 1.05; N -2.54 -1.00 -1.25; N 0.33 -1.32 2.72; N 0.48 -1.22 -2.79; Ti -1.19 -2.13 -1.97; N -2.06 0.98 2.17; N -2.56 1.82 -0.30; N 0.34 1.92 -2.64; Ti -0.57 0.31 3.26; N 1.53 -3.06 0.67; Ti -2.61 0.78 -2.21; Ti 2.27 -1.69 2.15"}, "host_atoms_displaced_over_1_Å_at_the_start": {}, "rise_in_the_cell's_pressure_on_insertion_GPa": 0.81, "estimated_change_at_a_relaxed_volume_eV": {"solution_energy": -0.02, "barrier": 0.01}, "at_the_top": {"neighbours": {"N": {"count": 3, "shortest_Å": 2.1, "mean_Å": 2.23}, "Si": {"count": 1, "shortest_Å": 2.5, "mean_Å": 2.5}, "Ti": {"count": 3, "shortest_Å": 2.69, "mean_Å": 2.81}}, "charge_e": 0.64, "volume_Å³": 19.7, "moment_μB": 0.0, "cell's_moment_μB": 0.2, "atoms_near": "N -0.89 1.41 1.28; N 1.18 -1.07 1.51; N -0.65 1.39 -1.86; Si -0.14 -0.36 -2.46; Ti 0.68 -2.58 -0.35; Ti -0.52 -0.29 2.64; Ti -0.51 2.97 -0.34; N -0.58 -2.18 -2.14; N 3.21 0.60 0.45; N 1.71 2.82 -0.65; Si -2.57 1.45 1.71; Ti 3.16 -1.43 0.96"}, "moving_most_across_the_top": "the guest", "at_the_end": {"neighbours": {"N": {"count": 3, "shortest_Å": 2.14, "mean_Å": 2.24}, "Si": {"count": 2, "shortest_Å": 2.54, "mean_Å": 2.68}, "Ti": {"count": 4, "shortest_Å": 2.91, "mean_Å": 3.06}}, "charge_e": 1.07, "volume_Å³": 16.4, "moment_μB": 0.0, "cell's_moment_μB": 0.2}, "jump_Å": 2.32, "neighbours_left_behind": 5, "other_atoms_that_moved_over_1_Å": ["Ti 2.6", "Ti 1.5", "N 1.2"], "band": [[0.0, 0.0], [0.5, 1.03], [0.6, 1.15], [0.6, 1.04], [1.5, 1.92], [2.4, 1.36], [2.3, 1.23]], "other_bands'_tops_eV": ["1.37 (to no well)", "1.37 (to no well)", "3.35 (unfinished)", "3.40 (unfinished)", "3.81 (unfinished)", "3.93 (unfinished)"], "moved_with_spin": false, "rise_in_the_cell's_pressure_from_start_to_top_GPa": -0.19}}], "run_times": ["a search for paths on the learned potential PET-MAD-S 1.6 (121 atoms): 3,233 s on 16 vCPUs (Intel Xeon).", "r²SCAN relaxations and elastic bands in our DFT code, for a guest in a void, 14 runs (121 atoms): 37 to 87 s each on one H100.", "searches for saddles and their ends with a learned potential, and not DFT, 7 runs (121 atoms): 12 to 108 s each on one shared H100.", "searches for lower electronic states, and single points in r²SCAN, PBEsol and RPBE, in our DFT code, 10 runs (120 to 121 atoms): 36 to 141 s each on one H100.", "a search for paths on the learned potential PET-MAD-S 1.6, 2 runs (121 atoms): 2,308 to 2,659 s each on 4 vCPUs (AMD EPYC).", "r²SCAN relaxation of an element's crystal in our DFT code (1 atoms): 19 s on 8 vCPUs (AMD EPYC).", "PBEsol relaxation of an element's crystal in our DFT code (1 atoms): 16 s on 8 vCPUs (AMD EPYC).", "RPBE relaxation of an element's crystal in our DFT code (1 atoms): 20 s on 8 vCPUs (AMD EPYC).", "searches for lower electronic states, and single points in r²SCAN, PBEsol and RPBE, in our DFT code, 2 runs (120 atoms): 40 to 43 s each on one H200."]}